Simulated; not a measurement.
{"formula": "Ba5Au2Ga", "space_group": "I4/mcm", "property": "magnetic ground state among collinear orders", "method": {"name": "r²SCAN", "program": "dft", "known_error": "On metals with no moment on V to Ni or in an f shell in our tests, it told rightly whether a magnet has a net moment or is an antiferromagnet in 4 of 7, gave moments to 7 of 18 that have no magnetic order, and made weak magnets' moments several times too large. Its competing phases and elements may have used any of our builds. Put on one zero, their energies agreed within 0.13 meV per atom in nine of ten, but about one magnetic run in fifty ended in another state."}, "notes": ["The values with spin–orbit coupling rest on a further run, with no atom moved and the spins started along c. All the others leave it out.", "The polarisation is averaged over about 0.1 eV."], "caution": "Some of these results are doubtful; see the notes after them.", "values": {"magnetic_order": "ferromagnetic", "kind_of_order_is_decided_in_this_method": false, "net_moment_μB_per_formula_unit": 0.42, "magnetisation_T": 0.016, "spin_polarisation_at_fermi_level_percent": 14, "with_spin_orbit": {"net_spin_moment_μB_per_formula_unit": 0.46}, "without_it_on_the_same_k_points": {"net_spin_moment_μB_per_formula_unit": 0.54}, "list_of_orders": [{"order": "parallel spins", "energy_meV_per_magnetic_atom": 0}, {"order": "no moments", "energy_meV_per_magnetic_atom": 6.1}]}, "structure": {"cell": {"a": 8.852, "c": 15.834}, "sites": [["Ba", "4c", 0, 0, 0], ["Ba", "16l", 0.1718, 0.6718, 0.1423], ["Au", "8h", 0.3802, 0.8802, 0], ["Ga", "4a", 0, 0, 0.25]], "relaxed_in": "r²SCAN", "starting_structure": "a calculated one from the Alexandria database"}, "ground_state": {"method": "r²SCAN", "program": "dft", "energy_above_hull_meV_per_atom": 29}, "notes_on_the_results": {"notes": ["By their coarse meshes of k-points, the list's energies can be several meV off.", "The magnetic order is undecided, since no order with opposed spins was tried. The values are for parallel spins. The moment lies between the atoms. DFT often gives a metal weak moments that the real one lacks, so this one's may not be real.", "This is the lowest state found from two collinear starts. The list's distances and energies, per Ba or Ga atom, are from rougher runs with fewer k-points, on the structure relaxed from parallel spins. With the two compared states relaxed and with the full k-points, the best other state lies 4.6 meV per Ba or Ga atom higher."]}}